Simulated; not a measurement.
{"formula": "Mg2CdSeS2", "space_group": "Cmc2_1", "property": "point defect", "of": {"defect": "F on Se's site"}, "method": {"name": "r²SCAN+rVV10 supercell at one k-point, searched from several starting structures in PBEsol, corrected for its size, and set against HSE06's band edges", "program": "VASP 6.6.1, with our DFT code for the band edges and the permittivity, and pydefect 0.10.1 for the correction", "known_error": "Twenty donors' levels were 0.15 eV from measured ones on average, but the seven deeper than 0.1 eV were 0.4 off and the worst 1.4; formation energies were 0.5 eV off for Schottky and Frenkel pairs, nearly all in halides, and a like calculation of neutral oxygen vacancies was 0.8 eV off."}, "notes": ["Charges from +1 to −1 were calculated, in a supercell of 48 atoms whose images lie 9.7 Å apart. There, at one mean-value k-point, away from Γ, VASP relaxed twelve defect structures with PBEsol, and then, with r²SCAN+rVV10, the best at each charge that the defect held. A relaxation stops, often at its first step in the second functional, once it is predicted to gain under 4 meV more in the first or 8 meV in the second, and that gain is counted. One that runs out of steps may have up to 50 meV left. The size correction (after Kumagai and Oba) uses a static permittivity of 7.0 to 7.7 by axis.", "The remaining notes are on the crystal's structure and ground state.", "The gap in r²SCAN+rVV10 is typically 20 to 30% too narrow, by our tests."], "caution": "Some of these results are doubtful; see the notes after them.", "structure": {"cell": {"a": 12.379, "b": 7.112, "c": 6.644}, "sites": [["Mg", "8b", 0.1739, 0.1601, 0], ["Cd", "4a", 0, 0.3201, 0.4829], ["Se", "4a", 0, 0.3205, 0.8823], ["S", "8b", 0.1735, 0.1604, 0.3684]], "relaxed_in": "r²SCAN+rVV10", "starting_structure": "a calculated one from the Alexandria database"}, "values": {"host_band_gap_eV": 3.44, "stable_charges": [1, -1], "further_charges_may_be_stable": true, "transition_levels": [{"charges": "+1/-1", "above_valence_band_eV": 2.42, "below_conduction_band_eV": 1.02}], "formation_energy_with_fermi_level_at_valence_band_top_eV": {"+1": -0.7, "-1": 4.14}, "formation_energy_with_fermi_level_in_mid_gap_eV": 1.02, "growth_for_these_energies": {"favours_the_defect": "most", "chemical_potentials_from_elements_at_0_K_eV": {"F": -4.89, "Se": -1.45}, "in_equilibrium_with": ["the phases into which the crystal would decompose, in its place", "elemental Cd", "solid CdSe from the Materials Project", "solid MgS from the Materials Project", "solid CdS from the Materials Project", "solid MgF₂ from the Materials Project"]}}, "ground_state": {"method": "r²SCAN+rVV10", "program": "our DFT code", "energy_above_hull_meV_per_atom": 59, "magnetic_order": "none"}, "notes_on_the_results": {"notes": ["Aligned by the mean electrostatic potential, HSE06's valence-band top lies 0.37 eV below r²SCAN+rVV10's, and its conduction-band bottom 0.14 eV above r²SCAN+rVV10's, whose gap is 2.93 eV with the supercell's settings. Unless it is said below, a deep level stays put while those edges move, so its depth changes by that edge's shift.", "The level (+1/−1) is where those two charges cross, but the charge 0 may be stable between them, since the search for a trapped electron found only one that has at most a quarter of its orbital on any one atom, and whose depth this method can't give. Such a carrier can still be a small polaron that one atom shares with its neighbours. By r²SCAN or r²SCAN+rVV10, with the self-interaction taken out, most that we examined had over two thirds of their orbital on seven atoms. The charge of −1 may not be stable at all, since the state at a charge of 0 may lie lower.", "At a charge of +1, it has 2 Mg at 1.94 Å, where Se had 2 Mg at 2.56 Å and 2 Cd at 2.65 Å (of which 2 Cd are now 3.77 to 3.83 Å away), and lies 0.8 Å off the site. At a charge of −1, it has 2 Mg at 1.91 Å, where Se had 2 Mg at 2.56 Å and 2 Cd at 2.65 Å (of which 2 Cd are now 3.20 to 3.26 Å away), and lies 1.4 Å off the site, and 2 Cd atoms have moved 0.7 Å towards the defect's site.", "These energies put the crystal 59 meV per atom above its competing phases of other formulas, so it is taken as level with them, which narrows the chemical potentials' range or fixes them.", "These further numbers aren't settled. A state at a charge of 0 isn't counted, since a carrier might trap itself more deeply. If it is counted, then by r²SCAN+rVV10's own states, at +1, 0 and −1, the metastable (+1/0) lies 0.76 eV below the conduction-band bottom. At a charge of 0 the search for a trapped electron found one that is bound by 1.09 eV, but only 25% of it lies on its leading atom. The distortion that traps the electron costs 1.35 eV, so that its light would peak at 1.00 eV.", "F₂ is taken as no richer than at 1000 K and 1 bar, and all else is at 0 K. With the Fermi level less than 0.70 eV above the valence-band top its energy is below zero, so it would form until it had pushed the Fermi level back. No growth is in equilibrium with so unstable a crystal. Its own atoms' chemical potentials are on average 0.06 eV higher than those that are used, and one element's may be many times that, which would shift the formation energies, but not the levels.", "Only the nearest neighbours are listed, so longer bonds may be left out. HSE06 often makes so wide a gap too narrow, by a few tenths of an eV or, in the widest, by over 2 eV, so levels may lie further from one edge or both than is given, and one just inside the true gap may be missed. The edges' error also passes into the formation energies of charged states, and of those with a shallow or localised carrier."]}, "run_times": {"this_property": ["Our DFT code, r²SCAN single point, 2 runs (12 atoms): 8 s (36 k-points) and 43 s (128 k-points) on 4 vCPUs.", "Our DFT code, r²SCAN single point with band energies, 3 runs (12 atoms): from 18 s (36 k-points, bands at 4 k-points) to 36 s (36 k-points, bands at 63 k-points) on 4 vCPUs (Intel Xeon), summing to 77 s.", "Our DFT code, HSE06 single point with band energies (12 atoms, 36 k-points, bands at 1 k-point): 70 s on 16 vCPUs (Intel Xeon).", "Our DFT code, r²SCAN DFPT Γ-point phonons, permittivity and Born charges with their ground state (12 atoms, 72 k-points, further k-points of its own for the field's response): 35 s on 16 vCPUs (AMD EPYC).", "pydefect, finite-size charge corrections, 17 runs: 2 to 3 s each on 4 vCPUs, summing to 39 s.", "Its runs, timed or not, include those on the perfect crystal, and any on an element, but not those behind its hull of competing phases."]}}